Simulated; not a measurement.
{"formula": "NaPb2SbBr8", "space_group": "P2/m", "property": "effective masses", "method": {"name": "r²SCAN+rVV10 without spin–orbit coupling or phonons, as the bare bands' conductivity masses, averaged over each edge's carriers at 300 K", "program": "The DFT code and BoltzTraP2 26.3.1", "known_error": "Without spin–orbit coupling, masses in compounds of Tl, Pb, Bi, Po or At can be far off, and in our tests on two lead chalcogenides were about four times the measured ones or more."}, "notes": ["A carrier's mass is the harmonic mean over directions.", "The distance to the next band is the least at one k-point, among the states within 0.1 eV of the edge.", "Spin–orbit coupling on its heavy atoms can change the masses markedly.", "Coordinates of k are in the reciprocal axes of the conventional cell.", "The remaining notes are on the crystal's structure and ground state.", "Without spin–orbit coupling, the gap in r²SCAN+rVV10 of a halide of Tl or Pb is typically about 10% too narrow.", "With spin–orbit coupling a gap in r²SCAN+rVV10 is usually too narrow, so it needn't be nearer the real one than the gap without."], "values": {"electron_mass_mₑ": 1.1, "electron_masses_by_direction_mₑ": {"at 10° from [10−1]": 0.56, "at 13° from [101]": 1.1, "along b": 6.5}, "electron_density_of_states_mass_mₑ": 3.0, "effective_density_of_conduction_states_at_300_K_per_cm3": 1.3e+20, "conduction_bottom_at": "zone-boundary point k = (0.5, 0, 0)", "distance_to_the_next_conduction_band_eV": 0.0, "hole_mass_mₑ": 0.83, "hole_masses_by_direction_mₑ": {"at 8° from the normal to the ab plane": 0.61, "along b": 0.95, "at 8° from a": 1.1}, "hole_density_of_states_mass_mₑ": 0.83, "effective_density_of_valence_states_at_300_K_per_cm3": 1.9e+19, "valence_top_at": "zone-boundary point k = (0, 0.5, 0)", "distance_to_the_next_valence_band_eV": 0.77}, "structure": {"cell": {"a": 6.67, "b": 8.656, "c": 7.044, "beta": 90.5}, "sites": [["Na", "1a", 0, 0, 0], ["Pb", "2l", 0.5, 0.2454, 0.5], ["Sb", "1b", 0, 0.5, 0], ["Br", "2m", 0.2488, 0, 0.6555], ["Br", "2n", 0.2252, 0.5, 0.6649], ["Br", "4o", 0.2437, 0.261, 0.1424]], "relaxed_in": "r²SCAN+rVV10", "starting_structure": "a calculated one from the Alexandria database"}, "ground_state": {"method": "r²SCAN+rVV10", "program": "dft", "energy_above_hull_meV_per_atom": 44, "magnetic_order": "none"}, "run_times": {"this_property": ["r²SCAN+rVV10 single point with band energies, 6 runs (12 atoms, 24 k-points): from 11 s (bands at 48 k-points) to 29 s (bands at 320 k-points) on 16 vCPUs, summing to 1.9 min.", "BoltzTraP2, band interpolation and Boltzmann transport (12 atoms, 4 bands, 731 irreducible k-points): 25 s on 4 vCPUs (Intel Xeon).", "Together these used 32 vCPU-minutes."]}}